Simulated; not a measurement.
{"formula": "Pd5Pt2", "space_group": "C2/m", "property": "relaxed structure and formation energy", "method": {"name": "r²SCAN", "program": "dft", "known_error": "On alloys and other crystals with few anions or none in our tests, it missed measured formation enthalpies by 0.05 eV per atom and volumes by 1.5% on average. Its competing phases and elements may have used any of our builds. Put on one zero, their energies agreed within 0.13 meV per atom in nine of ten, but about one magnetic run in fifty ended in another state."}, "notes": ["A learned potential took the relaxation's first steps, and DFT finished it. No distortion of lower symmetry was looked for, except any that an order of spins or orbitals brings, so the crystal may be unstable against one.", "The values with spin–orbit coupling rest on a further run, with no atom moved and the spins started along c. All the others leave it out.", "The hull is built from a list of measured and predicted phases of these elements, in the same method. Most of those were relaxed by a learned potential and then loosely by DFT, which in a few left the potential's cell as it was.", "In our tests the cohesive energies of 22 transition metals missed by 0.4 eV per atom on average, and a compound carries its elements' errors in proportion.", "The states at the Fermi level are averaged over about 0.1 eV.", "A label such as Pd1 counts that element's sites, in the structure's order.", "The formation energy is relative to fcc Pd (ferromagnetic in r²SCAN, unlike the real metal; the moments lower that metal by about 10 meV per Pd atom) and fcc Pt.", "Our list of phases has no other structure of this formula, so none was compared.", "The magnetic orders were compared without spin–orbit coupling, which is strong on Pt, and can change which is lowest."], "caution": "Some of these results are doubtful; see the notes after them.", "structure": {"cell": {"a": 8.772, "b": 3.915, "c": 6.194, "beta": 98.08}, "sites": [["Pd", "2a", 0, 0, 0], ["Pd", "4i", 0.144, 0, 0.4278], ["Pd", "4i", 0.4295, 0, 0.2861], ["Pt", "4i", 0.2847, 0, 0.858]], "relaxed_in": "r²SCAN", "before_relaxation": {"source": "a calculated one from the Alexandria database", "space_group": "C2/m", "cell": {"a": 8.863, "b": 3.934, "c": 6.246, "beta": 97.77}, "sites": [["Pd", "2a", 0, 0, 0], ["Pd", "4i", 0.1439, 0, 0.4267], ["Pd", "4i", 0.4291, 0, 0.2868], ["Pt", "4i", 0.2851, 0, 0.8588]]}}, "values": {"formation_energy_eV_per_atom": -0.02, "energy_above_hull_meV_per_atom": 8, "cohesive_energy_eV_per_atom": 4.57, "band_gap_eV": 0.0, "states_at_fermi_level_per_eV_per_atom": 1.41, "unenhanced_sommerfeld_coefficient_mJ_per_K2_per_mol_of_atoms": 3.32, "density_g_per_cm3": 14.54, "volume_Å3_per_atom": 15.04, "magnetic_order": "ferromagnetic", "kind_of_order_is_decided_in_this_method": true, "net_moment_μB_per_formula_unit": 2.88, "formation_energy_with_spin_orbit_eV_per_atom": -0.027, "band_gap_with_spin_orbit_eV": 0.0, "states_at_fermi_level_with_spin_orbit_per_eV_per_atom": 1.63, "dimensions_of_bonding": 3, "is_polar": false, "nearest_neighbours_Å": {"Pd–Pd": 2.76, "Pd–Pt": 2.76, "Pt–Pt": 2.76}, "neighbours": {"Pd1": "6 Pt (2 at 2.76 and 4 at 2.78 Å) and 6 Pd at 2.77 Å [cuboctahedron]", "Pd2": "9 Pd at 2.76 to 2.80 Å and 3 Pt at 2.77 Å [cuboctahedron]", "Pd3": "8 Pd (1 at 2.76, 5 at 2.77 and 2 at 2.78 Å) and 4 Pt (3 at 2.77 and 1 at 2.78 Å) [cuboctahedron]", "Pt": "2 Pt at 2.76 Å and 10 Pd (1 at 2.76, 6 at 2.77 and 3 at 2.78 Å) [cuboctahedron]"}, "lowest_mixture_of_other_formulas": [{"formula": "Pd3Pt", "space_group": "Cmmm", "share_of_atoms": 0.714, "formation_energy_eV_per_atom": -0.026, "structure_is_by_analogy": true}, {"formula": "Pd5Pt3", "space_group": "R-3m", "share_of_atoms": 0.286, "formation_energy_eV_per_atom": -0.035, "structure_is_from": "Alexandria"}], "energy_above_that_mixture_meV_per_atom": 8}, "notes_on_the_results": {"notes": ["The relaxed crystal is itself among the listed phases, one from Alexandria.", "DFT often gives a metal weak moments that the real one lacks, so this one's may not be real.", "Spin–orbit coupling's change in the states at the Fermi level is so large that it may come from a sharp peak in the density of states, and is then unreliable.", "Spin–orbit coupling takes its largest spin moment from 0.48 to 0.19 μB."]}, "run_times": {"relaxation_and_ground_state": ["The learned potential PET-MAD, first guess at the structure, which DFT may not use (7 atoms): 13 s on 4 vCPUs (AMD EPYC).", "r²SCAN single point, 5 runs (7 atoms): from 8 s (100 k-points, spin-polarised) to 19 s (384 k-points, spin-polarised, light settings) on 4 vCPUs (AMD EPYC), summing to 66 s.", "r²SCAN single point, 23 runs: from 9 s to 22 s (both of those: 14 atoms, 160 k-points, spin-polarised, light settings) on 16 vCPUs, summing to 5.3 min.", "r²SCAN relaxation, 3 runs (7 atoms): from 10 s (400 k-points, 5 steps) to 15 s (864 k-points, 4 steps) on 16 vCPUs (AMD EPYC), summing to 39 s.", "r²SCAN single point, 22 runs (7 atoms, 320 k-points, spin-polarised, light settings): 33 s to 2.5 min each on 4 vCPUs (AMD EPYC), summing to 29 min.", "r²SCAN single point with band energies (7 atoms, 864 k-points, bands at 593 k-points, spin-polarised): 84 s on 16 vCPUs (Intel Xeon).", "r²SCAN single point with density of states (7 atoms, 240 k-points, 1,920-point k-mesh for the density of states, spin-polarised): 15 s on 16 vCPUs (AMD EPYC).", "r²SCAN+SOC single point with density of states (7 atoms, 240 k-points, 1,920-point k-mesh for the density of states): 3.0 min on 16 vCPUs (AMD EPYC).", "Together these used 4.8 vCPU-hours."]}}